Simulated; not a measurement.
{"material": "amorphous SiO₂/largely crystalline HfO₂ with an oxide layer of 50% Mo and 50% Ta", "family": "dipole layers between amorphous silica and largely crystalline hafnia", "design": {"dopant": "Mo", "codopant": "Ta", "share": 50}, "added_cations_1e14_per_cm2": {"Mo": 3.63, "Ta": 3.63}, "method": "Learned potentials made this structure. NEP89 quenched the two films, and PET-MAD relaxed them, and then, with every mass set to 25 u, melted the middle of the stack at 5000 K, held it at 3200 K for 4.5 ps, cooled it to 1400 K in 9 ps and then to 100 K, and relaxed it. r²SCAN at 500 eV (PAW, Γ point, dipole correction) then relaxed it for up to 12 steps, towards 0.12 eV/Å. Atoms tagged 0 stayed where the potentials put them, and those tagged 2 moved as one body. The undoped stacks' and crystalline oxides' values were calculated beforehand in the DFT code, with the same PAW files. A threshold shift is the vacuum step of a blank, which is the same stack with a layer of HfO₂, less this stack's.", "check_against_measurements": "This method missed its check: for six elements, differences between mean shifts were 0.32 V off, where 0.25 was allowed and predicting no change gives 0.44. That supports a large change's direction, and not its size. The other quantities are unchecked. No measured shift was compared for Mo.", "limits": "There is no silicon channel, gate metal or fixed charge, and the layer was put at the interface by hand. The potentials have no explicit long-range electrostatics. PET-MAD's energies favour large dipoles more than r²SCAN's do, so it probably exaggerates differences between layers. The slab's free faces can set its gap. The melt's height is fixed by an assumed volume for each oxide, which the added thickness mostly repeats.", "note": "This is one small glass. Its step scatters from glass to glass by 0.6 to 1.2 V, depending on the layer, so only the mean of many is a prediction. A state's shares are as the DFT code divides it among the atoms, and another division would give other shares.", "zero_of_the_shifts": "The blank only adds HfO₂ to HfO₂, which should shift nothing, yet its vacuum step lies 0.26 ± 0.05 V from that of the stack with no layer, for an unknown cause. So the zero of these shifts is unsure by about that much, and those from the blank were mostly more negative than the measured ones.", "threshold_shift_of_all_cells_V": {"mean": -0.344, "standard_error": 0.074, "cells": 125, "mean_from_the_stack_with_no_layer": -0.078}, "r2SCAN": {"vacuum_step_hafnia_less_silica_eV": -2.408, "slab_gap_eV": 3.217, "highest_filled_state_shares": {"O": 0.97, "Si": 0.03, "Hf": 0.0, "Mo": 0.0, "Ta": 0.0}, "lowest_empty_state_shares": {"O": 0.32, "Si": 0.0, "Hf": 0.02, "Mo": 0.52, "Ta": 0.14}, "threshold_shift_V": 0.783, "largest_force_left_eV_per_angstrom": 0.107, "dopants": {"Mo": {"effective_coordination_number": 3.77, "oxygen_bond_angstrom": 1.781, "share_of_its_oxygens_on_Si": 0.0, "share_of_its_oxygens_on_Hf": 0.44}, "Ta": {"effective_coordination_number": 5.83, "oxygen_bond_angstrom": 1.983, "share_of_its_oxygens_on_Si": 0.11, "share_of_its_oxygens_on_Hf": 0.56}}, "Si_O_Si_bridges": 47, "oxygens_on_one_Si": 2, "O_O_bonds": 0}, "structure_from_the_learned_potentials": {"cell_angstrom": [10.5, 10.5, 30.0], "elements": "O Si O O O O O O O O O O O Si Si Si O O Si Si O O O O Si Si O Si Si O Si O Si O O O O Si O Si Si O O O Si O O O O O Si O O O O O O O Si O Si O Si O O Si Si Si Si O O O O Hf O O O Hf O O O Hf O O Hf O O Hf Hf O O Hf O O O O Hf O O O O Hf Hf O Hf O Hf Hf O Hf O O O Hf O O Hf O O Hf O O O Hf Hf O Hf O O O O Hf Hf O O Hf O O O O O Hf O O O O O O O O Mo O O Ta O O O Ta O O Mo O Ta Mo O O O Mo Ta O O O O O", "tags": "100110001110111100110010000011100110110001111101011010011110000111001100121121222111221122211111122121222221211212221121221121112212211221112221111111111111111111111111111111", "positions_angstrom": [[7.765, 9.248, 12.137], [8.002, 7.991, 5.904], [7.133, 3.147, 7.275], [7.994, 6.467, 9.254], [1.165, 6.326, 10.447], [8.863, 3.274, 5.367], [6.727, 7.056, 5.517], [1.797, 2.548, 8.354], [9.874, 7.398, 12.096], [4.473, 5.88, 12.708], [3.297, 8.336, 12.409], [3.029, 1.208, 6.44], [10.342, 9.955, 11.949], [6.714, 10.317, 12.84], [9.966, 3.39, 11.594], [3.287, 6.923, 13.21], [7.755, 9.486, 5.242], [6.931, 1.698, 5.018], [4.853, 4.997, 11.377], [3.749, 9.812, 11.948], [6.109, 5.636, 7.65], [7.339, 0.576, 7.378], [10.433, 3.441, 10.037], [2.779, 5.827, 8.256], [5.842, 5.8, 6.063], [6.678, 1.872, 8.145], [9.803, 2.257, 7.823], [6.895, 0.259, 5.82], [4.39, 8.777, 9.266], [1.787, 6.355, 12.985], [0.533, 6.246, 11.959], [10.271, 7.116, 8.035], [10.006, 3.238, 6.504], [2.404, 0.29, 11.937], [5.612, 3.557, 11.622], [5.298, 10.439, 5.822], [5.874, 5.742, 10.384], [6.93, 2.604, 11.288], [10.113, 4.796, 6.95], [2.876, 5.554, 6.656], [8.895, 7.682, 8.693], [6.961, 2.137, 9.711], [8.341, 3.316, 11.64], [3.547, 7.252, 14.766], [9.258, 8.817, 11.55], [0.271, 2.08, 12.205], [8.03, 8.326, 7.489], [3.426, 5.018, 10.584], [1.516, 6.285, 6.071], [4.422, 9.84, 10.474], [0.831, 0.673, 11.554], [4.183, 9.732, 7.988], [6.932, 1.265, 12.183], [0.881, 2.665, 5.855], [4.234, 6.1, 5.932], [9.159, 8.706, 9.918], [4.179, 10.199, 15.622], [3.257, 7.719, 9.735], [2.636, 6.214, 9.788], [3.01, 3.944, 6.462], [10.464, 6.344, 6.611], [6.355, 4.455, 5.248], [4.367, 0.51, 7.025], [10.378, 4.798, 12.247], [0.613, 0.894, 9.932], [6.393, 6.434, 9.045], [2.219, 2.569, 6.774], [7.271, 3.165, 5.662], [0.382, 2.246, 9.059], [5.741, 7.924, 8.999], [9.401, 7.14, 5.605], [5.075, 1.674, 7.928], [8.952, 9.554, 19.865], [9.206, 10.086, 24.554], [3.083, 5.392, 16.945], [10.481, 8.825, 17.715], [5.706, 8.622, 23.161], [9.103, 5.812, 20.862], [2.206, 0.845, 22.974], [2.207, 3.371, 23.162], [7.457, 0.879, 24.93], [7.539, 8.229, 19.089], [2.207, 4.245, 19.436], [9.254, 7.118, 19.4], [7.455, 7.504, 23.45], [3.955, 6.13, 24.922], [1.431, 6.591, 19.044], [4.028, 3.32, 19.558], [2.207, 10.088, 24.555], [3.957, 8.938, 24.982], [9.204, 0.84, 22.971], [5.655, 0.772, 20.906], [7.523, 1.723, 21.289], [10.301, 3.155, 14.896], [0.516, 6.166, 16.39], [7.412, 7.16, 21.245], [7.591, 3.167, 19.49], [3.957, 0.88, 24.925], [2.207, 8.62, 23.163], [2.292, 9.205, 19.645], [5.707, 6.096, 22.969], [2.131, 5.776, 20.882], [3.956, 2.255, 23.455], [9.206, 3.366, 23.166], [5.706, 4.839, 24.551], [7.453, 3.69, 24.98], [3.955, 7.506, 23.452], [0.334, 3.305, 19.566], [7.455, 8.938, 24.977], [5.38, 6.397, 17.419], [3.906, 2.023, 21.281], [0.458, 3.687, 24.98], [6.195, 9.531, 20.162], [5.707, 10.089, 24.554], [9.208, 8.617, 23.162], [0.454, 6.128, 24.93], [9.371, 0.659, 20.892], [3.832, 7.288, 21.17], [9.21, 6.089, 22.97], [2.266, 0.52, 20.813], [2.201, 6.094, 22.972], [3.957, 3.689, 24.98], [0.698, 3.636, 17.532], [0.317, 8.449, 19.709], [0.456, 7.5, 23.456], [5.4, 4.839, 18.997], [5.652, 5.89, 20.833], [2.226, 10.122, 17.02], [0.457, 8.937, 24.982], [7.456, 6.131, 24.922], [0.53, 9.99, 21.118], [2.206, 4.838, 24.554], [7.455, 2.252, 23.456], [0.503, 7.216, 21.361], [3.977, 4.729, 21.131], [0.457, 2.252, 23.454], [5.706, 3.372, 23.16], [5.43, 8.156, 16.171], [2.662, 1.576, 19.019], [0.6, 1.975, 21.183], [5.709, 0.846, 22.973], [9.206, 4.837, 24.554], [0.454, 0.877, 24.926], [9.239, 1.943, 19.359], [0.642, 0.485, 14.642], [1.454, 8.483, 15.343], [5.593, 4.896, 16.089], [3.611, 7.771, 17.832], [0.395, 4.677, 21.126], [3.997, 10.012, 21.207], [0.612, 1.921, 15.712], [10.18, 0.89, 16.907], [4.473, 10.209, 18.428], [6.22, 9.896, 16.107], [7.23, 6.784, 17.695], [5.787, 2.174, 19.491], [7.035, 10.236, 14.454], [3.257, 8.588, 16.126], [7.306, 4.596, 20.935], [5.085, 10.115, 12.844], [1.459, 5.374, 17.529], [6.423, 2.744, 14.809], [4.196, 8.775, 19.674], [0.13, 9.533, 16.085], [4.263, 2.934, 17.469], [7.364, 9.557, 17.498], [9.262, 8.995, 15.282], [5.988, 3.168, 16.375], [3.589, 1.027, 17.218], [2.428, 2.082, 15.98], [5.537, 7.351, 19.343], [9.21, 4.453, 19.304], [7.423, 3.216, 17.438], [5.629, 1.164, 16.706]]}, "structure_after_r2SCAN": {"cell_angstrom": [10.5, 10.5, 30.0], "elements": "O Si O O O O O O O O O O O Si Si Si O O Si Si O O O O Si Si O Si Si O Si O Si O O O O Si O Si Si O O O Si O O O O O Si O O O O O O O Si O Si O Si O O Si Si Si Si O O O O Hf O O O Hf O O O Hf O O Hf O O Hf Hf O O Hf O O O O Hf O O O O Hf Hf O Hf O Hf Hf O Hf O O O Hf O O Hf O O Hf O O O Hf Hf O Hf O O O O Hf Hf O O Hf O O O O O Hf O O O O O O O O Mo O O Ta O O O Ta O O Mo O Ta Mo O O O Mo Ta O O O O O", "tags": "100110001110111100110010000011100110110001111101011010011110000111001100121121222111221122211111122121222221211212221121221121112212211221112221111111111111111111111111111111", "positions_angstrom": [[7.77, 9.223, 12.114], [8.002, 7.991, 5.904], [7.133, 3.147, 7.275], [7.998, 6.47, 9.26], [1.19, 6.335, 10.473], [8.863, 3.274, 5.367], [6.727, 7.056, 5.517], [1.797, 2.548, 8.354], [9.898, 7.401, 12.113], [4.481, 5.869, 12.715], [3.309, 8.318, 12.412], [3.029, 1.208, 6.44], [10.338, 9.964, 11.954], [6.726, 10.299, 12.807], [9.981, 3.384, 11.592], [3.306, 6.915, 13.225], [7.755, 9.486, 5.242], [6.931, 1.698, 5.018], [4.862, 4.998, 11.373], [3.763, 9.792, 11.944], [6.109, 5.636, 7.65], [7.339, 0.576, 7.378], [10.433, 3.432, 10.036], [2.779, 5.827, 8.256], [5.842, 5.8, 6.063], [6.678, 1.872, 8.145], [9.803, 2.257, 7.823], [6.895, 0.259, 5.82], [4.404, 8.775, 9.258], [1.799, 6.351, 13.026], [0.554, 6.245, 11.978], [10.271, 7.116, 8.035], [10.006, 3.238, 6.504], [2.414, 0.266, 11.921], [5.63, 3.561, 11.618], [5.298, 10.439, 5.822], [5.872, 5.753, 10.382], [6.94, 2.603, 11.278], [10.113, 4.796, 6.95], [2.876, 5.554, 6.656], [8.895, 7.682, 8.693], [6.976, 2.148, 9.704], [8.358, 3.287, 11.662], [3.63, 7.258, 14.778], [9.275, 8.809, 11.546], [0.294, 2.078, 12.203], [8.03, 8.326, 7.489], [3.435, 5.02, 10.586], [1.516, 6.285, 6.071], [4.453, 9.821, 10.484], [0.841, 0.667, 11.547], [4.183, 9.732, 7.988], [6.905, 1.244, 12.142], [0.881, 2.665, 5.855], [4.234, 6.1, 5.932], [9.179, 8.701, 9.918], [4.399, 10.209, 15.675], [3.271, 7.721, 9.731], [2.648, 6.218, 9.786], [3.01, 3.944, 6.462], [10.464, 6.344, 6.611], [6.355, 4.455, 5.248], [4.367, 0.51, 7.025], [10.393, 4.794, 12.246], [0.614, 0.891, 9.93], [6.398, 6.436, 9.039], [2.219, 2.569, 6.774], [7.271, 3.165, 5.662], [0.383, 2.241, 9.053], [5.756, 7.929, 8.992], [9.401, 7.14, 5.605], [5.075, 1.674, 7.928], [9.174, 9.57, 19.89], [9.449, 10.069, 24.567], [3.445, 5.403, 17.056], [10.692, 8.891, 17.745], [5.948, 8.605, 23.174], [9.348, 5.808, 20.868], [2.449, 0.828, 22.987], [2.45, 3.354, 23.176], [7.699, 0.862, 24.943], [7.768, 8.246, 19.087], [2.468, 4.258, 19.466], [9.49, 7.129, 19.423], [7.698, 7.487, 23.464], [4.197, 6.113, 24.935], [1.677, 6.599, 19.064], [4.291, 3.339, 19.588], [2.449, 10.07, 24.569], [4.2, 8.921, 24.995], [9.447, 0.823, 22.984], [5.888, 0.761, 20.912], [7.76, 1.71, 21.303], [10.744, 3.314, 14.857], [0.94, 6.233, 16.355], [7.647, 7.152, 21.262], [7.836, 3.175, 19.478], [4.199, 0.863, 24.939], [2.449, 8.603, 23.176], [2.513, 9.219, 19.678], [5.95, 6.079, 22.982], [2.379, 5.775, 20.907], [4.199, 2.238, 23.468], [9.449, 3.348, 23.179], [5.949, 4.822, 24.564], [7.696, 3.673, 24.994], [4.197, 7.489, 23.466], [0.585, 3.318, 19.565], [7.698, 8.921, 24.991], [5.619, 6.426, 17.398], [4.149, 2.024, 21.298], [0.7, 3.67, 24.994], [6.421, 9.506, 20.201], [5.95, 10.072, 24.567], [9.45, 8.6, 23.176], [0.696, 6.111, 24.944], [9.605, 0.677, 20.902], [4.069, 7.291, 21.188], [9.452, 6.072, 22.983], [2.5, 0.524, 20.829], [2.443, 6.077, 22.985], [4.199, 3.672, 24.994], [0.994, 3.697, 17.528], [0.541, 8.469, 19.73], [0.698, 7.483, 23.469], [5.686, 4.833, 19.025], [5.912, 5.894, 20.836], [2.45, 10.184, 17.054], [0.699, 8.92, 24.995], [7.698, 6.114, 24.935], [0.756, 10.003, 21.134], [2.448, 4.821, 24.567], [7.698, 2.235, 23.469], [0.748, 7.215, 21.374], [4.238, 4.734, 21.156], [0.699, 2.235, 23.468], [5.949, 3.355, 23.173], [5.62, 8.15, 16.145], [2.9, 1.613, 19.039], [0.846, 1.983, 21.193], [5.951, 0.829, 22.987], [9.449, 4.82, 24.568], [0.697, 0.86, 24.939], [9.49, 1.958, 19.371], [0.937, 0.618, 14.629], [1.611, 8.634, 15.347], [5.905, 4.931, 16.092], [3.811, 7.843, 17.842], [0.643, 4.674, 21.134], [4.226, 10.014, 21.236], [0.954, 2.038, 15.691], [10.48, 1.025, 16.912], [4.705, 10.263, 18.514], [6.426, 9.893, 16.097], [7.463, 6.808, 17.694], [6.035, 2.179, 19.516], [7.121, 10.266, 14.406], [3.415, 8.617, 16.128], [7.56, 4.594, 20.948], [5.098, 10.08, 12.861], [1.784, 5.415, 17.55], [6.579, 2.721, 14.826], [4.422, 8.776, 19.693], [0.334, 9.7, 16.157], [4.54, 2.96, 17.493], [7.563, 9.556, 17.509], [9.429, 9.279, 15.347], [6.212, 3.192, 16.393], [3.85, 1.051, 17.248], [2.766, 2.143, 15.977], [5.756, 7.35, 19.339], [9.462, 4.46, 19.305], [7.67, 3.191, 17.434], [5.863, 1.154, 16.739]]}, "run_times": ["melt and quench of 2 cells with the learned potential PET-MAD, 64 runs (174 atoms): 3,138 to 5,772 s each on 4 vCPUs (AMD EPYC, Intel Xeon).", "r²SCAN relaxation, 128 runs (174 atoms): 139 to 947 s each on 16 vCPUs (AMD EPYC, Intel Xeon).", "HSE06 single point, 4 runs (174 atoms): 534 to 1,585 s each on 16 vCPUs (AMD EPYC, Intel Xeon)."]}